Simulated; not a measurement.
{"formula": "CsMnCl3", "space_group": "Pm-3m", "property": "electric field gradients and quadrupole couplings", "method": {"name": "r²SCAN+U+rVV10 (U = 1.7 eV on Mn)", "program": "dft", "known_error": "In our tests on 74 crystals, none a known magnet or with a U, 83 quadrupole couplings lay typically 10% from the measured ones, but small ones can be far off, and in four salts with nearly degenerate d orbitals Fe's Mössbauer splittings were mostly 1.6 to 3 times too large."}, "notes": ["The gradients are for atoms at rest. Vzz is the tensor's principal value of largest size. A coupling is the size of eQVzz/h, for the isotope's tabulated quadrupole moment Q (Stone, IAEA, INDC(NDS)-0833, 2021).", "The gradients are those of the magnetic state, whose order, uneven filling of the orbitals or slight distortion can give a site a gradient or an asymmetry that the structure's symmetry forbids. Where it makes a site's atoms differ, the largest is given. An NQR line leaves out the hyperfine field of that order, which would split it.", "The remaining notes are on the crystal's structure and ground state.", "In our tests on five chlorides and bromides, the gap in r²SCAN with a U was up to 1.5 eV too narrow.", "r²SCAN+U+rVV10 can choose the wrong magnetic order, or give one to a crystal that really has none."], "values": {"sites": {"Cs": {"Vzz_1e21_V_per_m2": 0.0}, "Mn": {"Vzz_1e21_V_per_m2": 0.0}, "Cl": {"Vzz_1e21_V_per_m2": 10.4, "asymmetry": 0.0, "Vzz_axis": "along ⟨100⟩ (towards a neighbouring Mn)", "isotope": "35Cl", "quadrupole_coupling_size_MHz": 20.6, "highest_NQR_line_MHz": 10.3}}}, "structure": {"cell": {"a": 5.093}, "sites": [["Cs", "1a", 0, 0, 0], ["Mn", "1b", 0.5, 0.5, 0.5], ["Cl", "3c", 0, 0.5, 0.5]], "relaxed_in": "r²SCAN+U+rVV10 (U = 1.7 eV on Mn)", "starting_structure": "a calculated one from the Materials Cloud three-dimensional crystals database, as copied in the data set Massive Atomic Diversity"}, "ground_state": {"method": "r²SCAN+U+rVV10", "program": "dft", "energy_above_hull_meV_per_atom": 0, "magnetic_order": "antiferromagnetic"}, "notes_on_the_results": {"notes": ["Among the atoms of Cl, Vzz lies along 3 different directions.", "By Löwdin's projections, Cl's p orbital along the axis of Vzz holds 1.80 electrons, and the two across it 1.88 each on average. These counts move charge from anions to cations, so they compare only between sites with like neighbours, and to about 0.03 electron. In our tests an imbalance of under 0.2 electron followed the gradient poorly."]}, "run_times": {"this_property": ["r²SCAN+U+rVV10 single point with electric field gradients (10 atoms, 5×5×5 k-mesh, spin-polarised): 18 s on 4 vCPUs (AMD EPYC).", "r²SCAN+U+rVV10 single point (10 atoms, 5×5×5 k-mesh, spin-polarised): 22 s on 4 vCPUs (AMD EPYC).", "Together these used 2.7 vCPU-minutes."]}}